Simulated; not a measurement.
{"formula": "BiSBr", "space_group": "Pnma", "property": "orbital make-up of the electronic states", "method": {"name": "r²SCAN+rVV10, with Löwdin's projections of the states", "program": "our DFT code", "known_error": "In our tests on 61 crystals, our DFT code and VASP agreed within 0.05 eV on a centre and 1 point on a share nine times in ten, but another choice of orbitals often changes a share by 10 to 60% of itself, and typically moves a centre by 0.1 eV, or by 0.3 for an early metal's d and 0.7 for a metal's p."}, "notes": ["Our DFT code projects the states on free atoms' orbitals, made orthogonal by Löwdin's method, and our own script averages over energy, so counts and shares are approximate.", "A shell's centre is the mean energy of the middle 80% of its filled states, over all its element's atoms, and its marks are the means around their 10% and 90% points. Its count includes its share of the bonds, so a formally empty shell has one too.", "Energies are from the valence-band top, and states are counted down to −17 eV. A shell may have gaps between its marks, so its centre is a mean and needn't be a level. Weight in a distant band can pull a mark far out, and the centre too.", "The shares of the highest filled and the lowest empty state are means over any states that are degenerate with them. Those within 0.3 eV can differ, since a flatter band nearby can outweigh that state.", "The rest of the states lies in shells that aren't named, such as most elements' outer s, or in no orbital, as between the atoms.", "These states are calculated without spin–orbit coupling, which would split Bi 6p and Br 4p.", "The remaining notes are on the crystal's structure and ground state.", "A crystal with this formula and space group has been made, but this one began from another, predicted structure, and needn't have the same arrangement of atoms.", "Without spin–orbit coupling, the gap in r²SCAN+rVV10 of a compound of Pb, Bi or Po can be far wider than the real one, as it is in PbTe and Bi₂Te₃.", "With spin–orbit coupling a gap in r²SCAN+rVV10 is usually too narrow, so it needn't be nearer the real one than the gap without."], "caution": "The crystal's structure or ground state is in some doubt; see the notes after the results.", "values": {"filled_shells": {"Bi 6s": {"electrons_per_atom": 2.0, "centre_eV": -9.48, "lower_mark_eV": -13.1, "upper_mark_eV": -3.1}, "Bi 6p": {"electrons_per_atom": 2.1, "centre_eV": null, "lower_mark_eV": null, "upper_mark_eV": -1.3}, "S 3p": {"electrons_per_atom": 4.6, "centre_eV": -1.72, "lower_mark_eV": -4.6, "upper_mark_eV": -0.3}, "Br 4p": {"electrons_per_atom": 5.4, "centre_eV": -1.67, "lower_mark_eV": -3.4, "upper_mark_eV": -0.5}}, "shares_within_0.3_eV_of_the_valence_band_top_percent": {"S 3p": 52, "Br 4p": 33, "Bi 6s": 9, "Bi 6p": 4, "the rest": 1}, "shares_within_0.3_eV_of_the_conduction_band_bottom_percent": {"Bi 6p": 71, "S 3p": 10, "Br 4p": 8, "Bi 6s": 1, "the rest": 10}, "shares_of_the_highest_filled_state_percent": {"S 3p": 65, "Br 4p": 20, "Bi 6s": 11, "Bi 6p": 3, "the rest": 1}, "shares_of_the_lowest_empty_state_percent": {"Bi 6p": 73, "S 3p": 9, "Br 4p": 9, "Bi 6s": 1, "the rest": 8}}, "structure": {"cell": {"a": 10.995, "b": 4.104, "c": 7.745}, "sites": [["Bi", "4c", 0.1399, 0.25, 0.0953], ["S", "4c", 0.3996, 0.25, 0.3702], ["Br", "4c", 0.3838, 0.25, 0.8812]], "relaxed_in": "r²SCAN+rVV10", "starting_structure": "a calculated one from the Open Quantum Materials Database"}, "ground_state": {"method": "r²SCAN+rVV10", "program": "our DFT code", "energy_above_hull_meV_per_atom": 16, "magnetic_order": "none"}, "notes_on_the_results": {"notes": ["Part of Bi 6p lies far down, among the s bands, which pull its lower mark down to −11.7 eV, and can pull its centre too, which comes out at −3.66 eV, so neither is given as a value.", "The remaining notes are on the crystal's structure and ground state.", "The crystal's relaxation moved far from the starting structure.", "The crystal lies 16 meV per atom above another structure of this formula, one from the Materials Project in space group Pnma too but with its atoms arranged differently."]}, "run_times": {"this_property": ["Our DFT code, r²SCAN+rVV10 single point with density of states (12 atoms, 72 k-points, 490-point k-mesh for the density of states): 24 s on 16 vCPUs (Intel Xeon)."]}}